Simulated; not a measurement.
{"formula": "CsIO3", "space_group": "R3m", "property": "Seebeck coefficient against doping and temperature", "of": {"carriers": "holes"}, "method": {"name": "Boltzmann equation at a constant relaxation time, on r²SCAN's bands with spin–orbit coupling", "program": "The DFT code and BoltzTraP2 26.3.1", "known_error": "In our only tests with gaps over 1 eV in r²SCAN, on three oxides and TiCoSb, whose gaps reach 2.2 eV, it fell short of all 14 measured coefficients, typically by a third."}, "notes": ["BoltzTraP2 interpolated the bands from 130 k-points that symmetry leaves distinct, and misses further points near the edges by about 1 meV.", "Each mass is that of one parabolic band with as many holes and the same conductivity or Seebeck coefficient.", "The values without an axis are for grains of all orientations side by side.", "While one sign of carrier conducts, the coefficient depends on how the relaxation time changes with energy, and not on its length. The second set of values has scattering in proportion to the density of states, which in doped crystals missed measurements by more, nearly always falling short, and sometimes had the wrong sign.", "The highest power factor is sought among the dopings of 10¹⁷ to 10²¹ per cm³ that give the coefficient the carriers' own sign, and leave the Fermi level within 0.5 eV of the gap.", "Doping only moves the Fermi level in the static crystal's bands, which is crude at 10²¹ per cm³. Phonon drag and polarons are left out, and whether the crystal can be so doped or so heated isn't calculated.", "The remaining notes are on the crystal's structure and ground state.", "The gap in r²SCAN is typically 20 to 30% too narrow, by our tests.", "With spin–orbit coupling a gap in r²SCAN is usually too narrow, so it needn't be nearer the real one than the gap without."], "structure": {"cell": {"a": 6.632, "c": 8.122}, "sites": [["Cs", "3a", 0, 0, 0], ["I", "3a", 0, 0, 0.4823], ["O", "9b", 0.1399, 0.8601, 0.3787]], "relaxed_in": "r²SCAN", "starting_structure": "a calculated one from the Open Quantum Materials Database"}, "values": {"net_doping_per_cm3": [1e+18, 1e+19, 1e+20, 1e+21], "seebeck_coefficient_microvolt_per_K": {"300 K": [522, 326, 145, 44], "600 K": [618, 421, 231, 90], "900 K": [685, 487, 294, 133]}, "seebeck_coefficient_with_scattering_by_density_of_states_microvolt_per_K": {"300 K": [470, 274, 97, 1], "600 K": [553, 356, 165, 17], "900 K": [608, 410, 215, 46]}, "seebeck_coefficient_by_axis_microvolt_per_K": {"a": {"300 K": [527, 330, 147, 45], "600 K": [622, 424, 233, 95], "900 K": [691, 493, 300, 142]}, "c": {"300 K": [518, 321, 144, 43], "600 K": [616, 418, 228, 85], "900 K": [679, 482, 288, 124]}}, "conductivity_over_relaxation_time_1e18_per_ohm_m_s": {"300 K": [0.021, 0.21, 2.0, 14], "600 K": [0.018, 0.18, 1.7, 13], "900 K": [0.015, 0.15, 1.4, 11]}, "conductivity_over_relaxation_time_by_axis_1e18_per_ohm_m_s": {"a": {"300 K": [0.015, 0.15, 1.5, 10], "600 K": [0.013, 0.13, 1.3, 9.4], "900 K": [0.011, 0.11, 1.1, 8.4]}, "c": {"300 K": [0.033, 0.33, 3.1, 22], "600 K": [0.028, 0.28, 2.7, 19], "900 K": [0.023, 0.23, 2.2, 16]}}, "fermi_level_below_the_valence_band_top_eV": {"300 K": [-0.1, -0.03, 0.05, 0.23], "600 K": [-0.25, -0.13, 0.0, 0.2], "900 K": [-0.43, -0.25, -0.07, 0.17]}, "conductivity_mass_in_electron_masses": {"300 K": [1.3, 1.4, 1.4, 2.0], "600 K": [1.6, 1.6, 1.6, 2.2], "900 K": [1.9, 1.9, 2.0, 2.5]}, "seebeck_mass_in_electron_masses": {"300 K": [1.2, 1.2, 1.3, 1.5], "600 K": [1.3, 1.3, 1.3, 1.6], "900 K": [1.5, 1.5, 1.5, 1.7]}, "highest_power_factor_over_relaxation_time_1e10_W_per_m_K2_s": {"300 K": 4.3, "600 K": 11, "900 K": 20}, "doping_at_that_power_factor_per_cm3": {"300 K": 1e+20, "600 K": 4e+20, "900 K": 9e+20}, "seebeck_coefficient_at_that_power_factor_microvolt_per_K": {"300 K": 135, "600 K": 140, "900 K": 142}, "gap_of_these_bands_eV": 3.31}, "ground_state": {"method": "r²SCAN", "program": "dft", "energy_above_hull_meV_per_atom": 0, "magnetic_order": "none"}, "notes_on_the_results": {"notes": ["The bands have a gap of 3.31 eV, against a gap of 3.51 eV without spin–orbit coupling.", "Within 0.3 eV of their top, the valence bands have maxima at the zone-boundary point k = (0, 1, 0.5) (one valley). Here k is in the reciprocal axes of the conventional cell. Valleys with a barrier of under 15 meV between them count as one."]}, "run_times": {"this_property": ["r²SCAN+SOC single point with band energies, 2 runs (5 atoms, 108 k-points): 20 s (bands at 24 k-points) and 30 s (bands at 58 k-points) on 4 vCPUs (Intel Xeon).", "r²SCAN+SOC single point with band energies (5 atoms, 108 k-points, bands at 68 k-points): 10 s on 16 vCPUs (Intel Xeon).", "BoltzTraP2, band interpolation and Boltzmann transport (5 atoms, 12 bands, 130 irreducible k-points): 7 s on 4 vCPUs (AMD EPYC).", "BoltzTraP2, band interpolation and search for valleys (5 atoms, 12 bands, 130 irreducible k-points): 3 s on 4 vCPUs (AMD EPYC).", "Together these used 6.7 vCPU-minutes."]}}